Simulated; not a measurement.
{"material": "amorphous GeO₂", "defect": "Sb in place of Ge", "method": "These results are calculated by density functional theory, in the hybrid HSE06 unless a key names another functional. The film is modelled by 6 periodic cells, with no surface, which were chosen from 11 for a low energy and a wide gap. First the learned potential PET-MAD-S 1.6 quenched them from the melt at about 60 K/ps, with springs to keep hot anions from pairing. r²SCAN then aged each by keeping whichever of over 100 local disturbances lowered it, and r²SCAN+rVV10 relaxed it to zero stress. Plain r²SCAN then relaxed its atoms once more. Each site is a random Ge atom of a cell. The film only relaxes about the defect, and isn't melted or annealed with it, so an impurity that was there during growth may be bonded otherwise. Our plane-wave PAW DFT code relaxed each charge at fixed volume and spin, first in r²SCAN (500 eV) from distorted starts and from the neighbouring charges' structures, and then in HSE06 (450 eV) from the best of those, at the k-point (¼, ¼, ¼), with Γ too for the band edges. Spin–orbit coupling and zero-point motion are left out. Charged cells have Kumagai and Oba's correction, and vertical levels that of Gake et al., both in our own code, with the film's dielectric constants from perturbation theory in r²SCAN, at Γ in one to three of its cells.", "known_error": "In our tests, mostly on vacancies, H and main-group guests in oxides and nitrides, a site's thermodynamic level in HSE06 moved by 0.05 eV in VASP at the same structures (root mean square), by 0.2 in a cell four times as large, and by 0.2 with 60% more starts, which moved a mean of six sites by 0.1. Most hardly moved, and a few by 1 eV or more. Those starts moved HSE06's vertical levels by 0.4 eV, and formation energies in both HSE06 and r²SCAN by 0.2, apart from two sites in Si₃N₄. Where we compared them, HSE06's gaps of such cells lay from about 1.5 eV under measured ones (SiO₂ and AlN) to about 1 over (Nb₂O₅), so whether a level near an edge is in a real film's gap isn't settled.", "check_against_measurements": "In HSE06, eleven vertical levels in amorphous oxides were 0.9 eV from measured absorption, photoemission and detrapping energies (root mean square), which misses our bar of 0.6, though an absorption also has the attraction that these leave out. The error in a change was 1.2 eV, against 2.1 for predicting none. HSE06's thermodynamic levels in two silicate glasses failed against redox potentials in melts: under 80% of pairs were in order, and changes were worse than predicting none. A melt compensates each charge and these cells don't, and the errors follow the defect's charge, by about 1 eV for each unit.", "definitions": "A level is the Fermi level at which two relaxed charges are equal in energy, whatever barrier lies between them. A vertical level keeps the atoms of its first charge, and has no attraction between electron and hole. Each method's edges are its own highest filled and lowest empty levels of the same cell with nothing added. They can be tail states, and they and the film's own traps can lie on the miscoordinated atoms that a fast quench leaves. U is the level at which a charge gains an electron less that at which it loses one. It is given only at sites where every carrier is on or beside the defect, and the spin on the Sb changes in both steps with no bond between anions made or broken, so its mean needn't be the difference of the mean levels. A carrier counts as spread if under about half of it lies in a sphere of 15 atoms' volume. So small a cell can't hold a shallow, hydrogen-like state. A state with no unpaired electron is spin-restricted. Each method has its own state of each charge, which is the lowest that it found, except that one with a spread carrier has to be 0.7 eV lower to count, and one with a carrier trapped elsewhere 0.5 eV. Charges that weren't tried can be lower, as the film itself can trap further carriers. A bond is any contact within 0.45 Å of the covalent radii's sum that no third atom bridges at over 80°. Formation energies have the Fermi level at the method's own valence edge, and exchange atoms with rhombohedral Sb and Ge. They leave out what the glass itself gained, where undoing the defect shows a gain. If the Sb held all the change, its formal valence would be the charge plus 4. An atom's spin or share is that in its Voronoi cell.", "charges_tried": ["+1", "0", "−1"], "site": "5 of 6", "place_angstrom": [9.91, 2.14, 8.42], "bonds_of_the_Ge_that_was_there_in_r2scan": "O at 1.75, O at 1.75, O at 1.76, O at 1.76 Å", "the_host_cells_atoms_by_number_of_bonds_in_r2scan": {"Ge": {"4": 36}, "O": {"2": 72}}, "structure_before_relaxing_made_from_the_r2scan_host": {"lattice_angstrom": [[12.326, -0.205, -0.277], [-0.206, 11.805, -0.128], [-0.279, -0.127, 11.4]], "positions_angstrom": {"Ge1": [4.34, 6.1, 3.84], "Ge2": [3.3, 0.14, 9.24], "Ge3": [2.19, 4.35, 8.9], "Ge4": [5.08, 2.06, 2.57], "Ge5": [4.16, 5.97, 7.0], "Ge6": [8.89, 7.92, 3.61], "Ge7": [11.45, 9.47, 8.55], "Ge8": [5.05, 1.23, 6.77], "Ge9": [4.36, 2.43, 10.8], "Ge10": [7.1, 5.72, 4.65], "Ge11": [1.97, 9.57, 7.82], "Ge12": [6.59, 3.94, 7.17], "Ge13": [1.63, 4.59, 3.51], "Ge14": [11.07, 9.94, 3.8], "Ge15": [8.91, 7.89, 9.43], "Ge16": [0.25, 2.47, 1.56], "Ge17": [8.96, 4.91, 8.85], "Ge18": [4.72, 11.15, 3.91], "Ge19": [4.97, 8.71, 7.75], "Ge20": [1.49, 6.27, 11.2], "Ge21": [6.52, 8.93, 5.05], "Ge22": [4.21, 7.78, 1.2], "Ge23": [-0.07, 11.8, -0.16], "Ge24": [1.78, 11.07, 4.94], "Ge25": [0.57, 1.84, 8.25], "Ge26": [-0.16, 6.57, 2.27], "Ge27": [1.33, 9.04, 0.97], "Ge28": [6.85, 10.15, 9.62], "Ge29": [10.08, 4.5, 0.68], "Ge30": [7.22, 1.48, 10.13], "Ge31": [10.77, -0.15, 6.56], "Ge32": [2.85, 2.35, 4.96], "Ge33": [10.52, 0.23, 1.87], "Ge34": [8.05, 2.21, 1.78], "Ge35": [7.4, 8.48, 0.58], "O36": [3.23, 10.33, 4.32], "O37": [3.37, 3.57, 9.93], "O38": [3.03, 5.42, 2.92], "O39": [0.95, 1.52, 0.26], "O40": [9.11, 6.57, 8.31], "O41": [0.83, 5.72, 1.1], "O42": [0.9, 7.92, 10.92], "O43": [11.26, 3.22, 0.68], "O44": [4.82, 0.31, 2.57], "O45": [10.51, 10.1, 7.22], "O46": [8.13, 7.38, 10.91], "O47": [8.25, 8.95, 4.89], "O48": [11.92, 1.11, 2.44], "O49": [7.26, 4.5, 8.68], "O50": [7.61, 4.64, 5.91], "O51": [4.96, 4.43, 6.87], "O52": [0.27, 5.69, 3.72], "O53": [1.84, 3.76, 5.03], "O54": [7.19, -0.01, 9.24], "O55": [3.48, 6.52, 0.2], "O56": [4.59, 0.12, 8.04], "O57": [5.86, 2.55, 9.88], "O58": [3.05, 9.11, 1.33], "O59": [0.45, 8.76, 8.11], "O60": [2.81, 5.73, 8.04], "O61": [5.49, 0.42, 5.3], "O62": [8.57, 6.21, 3.86], "O63": [5.26, 9.51, 9.26], "O64": [1.95, 0.91, 4.52], "O65": [11.51, 1.82, 9.05], "O66": [6.77, 2.4, 2.94], "O67": [8.04, 8.41, 2.18], "O68": [6.19, 7.2, 5.11], "O69": [1.93, 1.17, 9.05], "O70": [0.47, 10.14, 4.3], "O71": [5.85, 9.59, 6.51], "O72": [3.6, 6.4, 5.4], "O73": [4.69, 7.49, 2.85], "O74": [10.52, 8.55, 9.69], "O75": [5.76, 5.04, 3.75], "O76": [10.76, 0.04, 0.12], "O77": [9.85, 3.79, 7.83], "O78": [0.74, 10.65, 0.89], "O79": [4.7, 2.92, 1.1], "O80": [6.48, 2.19, 7.13], "O81": [3.96, 0.72, 10.73], "O82": [5.35, 7.01, 7.78], "O83": [0.32, 8.25, 2.21], "O84": [8.77, 2.19, 9.74], "O85": [7.5, 10.12, -0.07], "O86": [5.73, 8.04, 0.39], "O87": [-0.04, 0.96, 6.87], "O88": [5.91, 9.89, 3.72], "O89": [9.18, 1.11, 2.51], "O90": [10.6, 8.24, 3.83], "O91": [9.54, 0.94, 7.18], "O92": [7.43, 1.29, 0.43], "O93": [7.95, 9.15, 8.67], "O94": [2.52, 10.31, 9.31], "O95": [3.27, 8.54, 7.31], "O96": [9.59, 4.95, 10.46], "O97": [1.19, 3.42, 7.83], "O98": [1.78, 10.89, 6.68], "O99": [1.07, 5.17, 9.96], "O100": [1.54, 3.29, 2.34], "O101": [10.51, 5.95, 1.6], "O102": [3.54, 2.09, 6.54], "O103": [10.4, 10.38, 2.26], "O104": [-0.26, 11.12, 9.6], "O105": [10.32, 11.2, 4.77], "O106": [8.61, 3.82, 1.36], "O107": [4.12, 2.75, 3.84], "Sb108": [9.91, 2.14, 8.42]}}, "gap_in_hse06_ev": 5.19, "gap_in_r2scan_ev": 3.9, "levels": [{"charges": "+1/0", "above_valence_edge_in_hse06_ev": 3.06, "below_conduction_edge_in_hse06_ev": 2.13, "above_valence_edge_in_r2scan_ev": 2.08}, {"charges": "0/−1", "above_valence_edge_in_hse06_ev": 3.42, "below_conduction_edge_in_hse06_ev": 1.77, "above_valence_edge_in_r2scan_ev": 2.53}], "vertical_levels": [{"from_charge": "+1", "to_charge": "0", "above_valence_edge_in_hse06_ev": 4.66, "below_conduction_edge_in_hse06_ev": 0.54}, {"from_charge": "0", "to_charge": "+1", "above_valence_edge_in_hse06_ev": 1.0, "below_conduction_edge_in_hse06_ev": 4.19}, {"from_charge": "0", "to_charge": "−1", "above_valence_edge_in_hse06_ev": 4.74, "below_conduction_edge_in_hse06_ev": 0.45}, {"from_charge": "−1", "to_charge": "0", "above_valence_edge_in_hse06_ev": 2.22, "below_conduction_edge_in_hse06_ev": 2.98}], "u_by_charge_in_hse06_ev": {"0": 0.36}, "states_in_hse06": [{"charge": "+1", "unpaired_electrons": 0, "lowest_of_the_charges_tried_at_fermi_levels": "below 3.06 eV", "formation_energy_in_r2scan_ev": 0.26, "correction_included_in_hse06_ev": 0.38, "bonds_of_the_added_Sb": "O at 1.86, O at 1.86, O at 1.87, O at 1.88 Å", "unpaired_electrons_tried_in_either_method": [0], "starts": {"HSE06": 1, "r²SCAN": 8}, "largest_force_ev_per_angstrom": 0.024, "relaxed_positions_of_atoms_that_moved_over_0.15_angstrom": {"O91": [9.52, 0.81, 7.08]}}, {"charge": "0", "unpaired_electrons": 1, "carriers": "on or beside the defect", "lowest_of_the_charges_tried_at_fermi_levels": "above 3.06 eV and below 3.42 eV", "formation_energy_in_r2scan_ev": 2.35, "bonds_of_the_added_Sb": "O at 1.92, O at 1.92, O at 1.99, O at 2.01 Å", "atoms_with_most_spin": [{"atom": "Sb108", "spin": 0.39}, {"atom": "O91", "spin": 0.24, "from_the_added_atom_angstrom": 2.0, "bonds": "Ge at 1.74, Sb at 2.01 Å"}, {"atom": "O77", "spin": 0.23, "from_the_added_atom_angstrom": 2.0, "bonds": "Ge at 1.74, Sb at 1.99 Å"}], "unpaired_electrons_tried_in_either_method": [1], "starts": {"HSE06": 1, "r²SCAN": 13}, "largest_force_ev_per_angstrom": 0.027, "relaxed_positions_of_atoms_that_moved_over_0.15_angstrom": {"Ge14": [11.2, 9.86, 3.76], "Ge15": [8.93, 8.12, 9.62], "Ge16": [0.1, 2.57, 1.4], "Ge17": [8.77, 5.08, 9.11], "Ge28": [6.81, 10.3, 9.77], "Ge30": [7.13, 1.66, 10.13], "Ge31": [10.81, -0.35, 6.53], "Ge34": [8.08, 2.15, 1.94], "Ge35": [7.39, 8.68, 0.76], "O37": [3.18, 3.57, 10.04], "O39": [0.81, 1.54, 0.18], "O40": [8.82, 6.74, 8.58], "O43": [11.31, 3.47, 0.36], "O45": [10.71, 9.86, 7.11], "O46": [8.25, 7.68, 11.16], "O47": [8.33, 8.86, 5.04], "O48": [11.64, 1.37, 2.32], "O51": [4.97, 4.45, 6.72], "O53": [1.75, 3.67, 4.95], "O54": [6.95, 0.11, 9.36], "O57": [5.74, 2.67, 9.88], "O59": [0.59, 8.67, 8.19], "O63": [5.35, 9.42, 9.35], "O65": [11.43, 1.83, 8.92], "O67": [8.05, 8.64, 2.35], "O70": [0.58, 10.01, 4.32], "O71": [5.97, 9.54, 6.63], "O73": [4.55, 7.52, 2.9], "O77": [10.08, 4.26, 8.31], "O85": [7.33, 10.31, 0.1], "O86": [5.79, 8.05, 0.55], "O89": [8.97, 0.74, 2.47], "O91": [9.46, 0.49, 7.24], "O92": [7.4, 1.6, 0.45], "O93": [8.11, 9.49, 8.93], "O96": [8.79, 4.9, 10.84], "O100": [1.41, 3.3, 2.24], "O103": [10.65, 10.36, 2.19], "O105": [10.42, 11.08, 4.72], "O106": [8.96, 3.65, 1.9], "Sb108": [9.77, 2.3, 8.05]}}, {"charge": "−1", "unpaired_electrons": 0, "carriers": "on or beside the defect", "lowest_of_the_charges_tried_at_fermi_levels": "above 3.42 eV", "formation_energy_in_r2scan_ev": 4.87, "correction_included_in_hse06_ev": 0.2, "bonds_of_the_added_Sb": "O at 1.98, O at 1.99, O at 2.10, O at 2.13 Å", "unpaired_electrons_tried_in_either_method": [0, 2], "starts": {"HSE06": 1, "r²SCAN": 20}, "largest_force_ev_per_angstrom": 0.05, "relaxed_positions_of_atoms_that_moved_over_0.15_angstrom": {"Ge7": [11.56, 9.33, 8.52], "Ge15": [8.92, 8.16, 9.68], "Ge16": [0.05, 2.6, 1.36], "Ge17": [8.76, 5.11, 9.21], "Ge19": [5.08, 8.65, 7.87], "Ge28": [6.81, 10.36, 9.82], "Ge29": [9.95, 4.56, 0.83], "Ge30": [7.17, 1.74, 10.09], "Ge31": [10.76, -0.37, 6.61], "Ge34": [8.08, 2.17, 1.95], "Ge35": [7.39, 8.75, 0.82], "O37": [3.15, 3.57, 10.08], "O39": [0.74, 1.54, 0.15], "O40": [8.63, 6.78, 8.7], "O43": [11.27, 3.52, 0.36], "O45": [10.79, 9.78, 7.04], "O46": [8.33, 7.8, 11.28], "O47": [8.32, 8.86, 5.1], "O48": [11.59, 1.41, 2.3], "O50": [7.66, 4.61, 5.77], "O51": [5.05, 4.47, 6.64], "O53": [1.73, 3.66, 4.92], "O54": [6.86, 0.16, 9.42], "O57": [5.72, 2.7, 9.87], "O59": [0.63, 8.64, 8.23], "O62": [8.51, 6.28, 3.74], "O63": [5.39, 9.41, 9.39], "O65": [11.39, 1.93, 8.84], "O67": [8.03, 8.74, 2.42], "O70": [0.55, 10.02, 4.38], "O71": [5.97, 9.54, 6.67], "O73": [4.48, 7.54, 2.92], "O74": [10.65, 8.44, 9.69], "O77": [10.16, 4.39, 8.59], "O84": [8.69, 2.29, 9.54], "O85": [7.26, 10.37, 0.16], "O86": [5.82, 8.04, 0.6], "O88": [5.97, 9.88, 3.87], "O89": [8.93, 0.72, 2.45], "O91": [9.49, 0.39, 7.43], "O92": [7.43, 1.71, 0.42], "O93": [8.15, 9.58, 9.02], "O95": [3.39, 8.52, 7.41], "O96": [8.6, 4.93, 10.96], "O99": [1.07, 5.32, 9.87], "O100": [1.38, 3.3, 2.19], "O103": [10.68, 10.38, 2.24], "O106": [9.0, 3.65, 2.0], "Sb108": [9.75, 2.46, 7.87]}}]}